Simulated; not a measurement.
{"formula": "Zr4TiIn3", "space_group": "I4/mmm", "property": "relaxed structure and formation energy", "method": {"name": "r²SCAN", "program": "dft", "known_error": "On alloys and other crystals with few anions or none in our tests, it missed measured formation enthalpies by 0.05 eV per atom and volumes by 1.5% on average. Its competing phases and elements may have used any of our builds. Put on one zero, their energies agreed within 0.13 meV per atom in nine of ten, but about one magnetic run in fifty ended in another state."}, "notes": ["A learned potential took the relaxation's first steps, and DFT finished it. No distortion of lower symmetry was looked for, except any that an order of spins or orbitals brings, so the crystal may be unstable against one.", "The hull is built from a list of measured and predicted phases of these elements, in the same method. Most of those were relaxed by a learned potential and then loosely by DFT, which in a few left the potential's cell as it was.", "In our tests the cohesive energies of 22 transition metals missed by 0.4 eV per atom on average, and a compound carries its elements' errors in proportion.", "The states at the Fermi level are averaged over about 0.1 eV.", "A label such as In1 counts that element's sites, in the structure's order.", "The formation energy is relative to ω-Zr (lower in r²SCAN than its usual form), ω-Ti (lower in r²SCAN than its usual form) and tetragonal In.", "Our list of phases has no other structure of this formula, so none was compared.", "r²SCAN can give a metal moments that are too large, or that the real one lacks, and can choose the wrong order."], "values": {"formation_energy_eV_per_atom": -0.338, "energy_above_hull_meV_per_atom": 17, "cohesive_energy_eV_per_atom": 4.67, "band_gap_eV": 0.0, "states_at_fermi_level_per_eV_per_atom": 0.81, "unenhanced_sommerfeld_coefficient_mJ_per_K2_per_mol_of_atoms": 1.91, "density_g_per_cm3": 7.27, "volume_Å3_per_atom": 21.62, "magnetic_order": "antiferromagnetic", "kind_of_order_is_decided_in_this_method": true, "net_moment_μB_per_formula_unit": 0.0, "dimensions_of_bonding": 3, "is_polar": false, "nearest_neighbours_Å": {"In–In": 3.1, "Zr–In": 3.1, "Zr–Ti": 3.1}, "neighbours": {"Zr": "2 Ti at 3.10 Å, 6 In (2 at 3.10, 2 at 3.17 and 2 at 3.18 Å) and 4 Zr at 3.10 Å [cuboctahedron]", "Ti": "8 Zr at 3.10 Å and 4 In at 3.10 Å [cuboctahedron]", "In1": "8 Zr at 3.10 Å and 4 Ti at 3.10 Å [cuboctahedron]", "In2": "4 In at 3.10 Å and 8 Zr (4 at 3.17 and 4 at 3.18 Å) [cuboctahedron]"}, "lowest_mixture_of_other_formulas": [{"formula": "Zr5In3", "space_group": "I4/mcm", "share_of_atoms": 0.667, "formation_energy_eV_per_atom": -0.375, "structure_is_by_analogy": true}, {"formula": "Ti3In", "space_group": "I4/mmm", "share_of_atoms": 0.167, "formation_energy_eV_per_atom": -0.197, "structure_is_from": "the Materials Project"}, {"formula": "ZrIn", "space_group": "P4/mmm", "share_of_atoms": 0.167, "formation_energy_eV_per_atom": -0.434, "structure_is_from": "the Materials Project"}], "energy_above_that_mixture_meV_per_atom": 17}, "structure": {"cell": {"a": 4.389, "c": 17.957}, "sites": [["Zr", "8g", 0, 0.5, 0.1221], ["Ti", "2a", 0, 0, 0], ["In", "2b", 0, 0, 0.5], ["In", "4e", 0, 0, 0.2502]], "relaxed_in": "r²SCAN", "before_relaxation": {"source": "a calculated one from the Alexandria database", "space_group": "I4/mmm", "cell": {"a": 4.384, "c": 18.033}, "sites": [["Zr", "8g", 0, 0.5, 0.121], ["Ti", "2a", 0, 0, 0], ["In", "2b", 0, 0, 0.5], ["In", "4e", 0, 0, 0.2496]]}}, "run_times": {"relaxation_and_ground_state": ["The learned potential PET-MAD, first guess at the structure, which DFT may not use (8 atoms): 12 s on 4 vCPUs (Intel Xeon).", "r²SCAN single point, 6 runs: from 9 s (8 atoms, 243 k-points, light settings) to 32 s (16 atoms, 100 k-points, spin-polarised, light settings) on 4 vCPUs (AMD EPYC), summing to 1.8 min.", "r²SCAN single point, 4 runs (16 atoms, spin-polarised): from 15 s (100 k-points, light settings) to 31 s (288 k-points) on 16 vCPUs (AMD EPYC), summing to 77 s.", "r²SCAN relaxation, 2 runs (spin-polarised, 4 steps): 13 s (8 atoms, 243 k-points) and 31 s (16 atoms, 135 k-points) on 16 vCPUs (AMD EPYC).", "r²SCAN single point with band energies (16 atoms, 288 k-points, bands at 204 k-points, spin-polarised): 65 s on 16 vCPUs (AMD EPYC).", "Together these used 58 vCPU-minutes."]}}